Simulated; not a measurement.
{"material": "amorphous B₁O₀.₉₁N₀.₃₉ on GaN", "family": "amorphous insulators on GaN and silicon carbide", "design": {"channel": "GaN", "host": "B", "guest": null, "share": 0.5, "nitrogen": 0.3}, "what": "one periodic stack of amorphous B₁O₀.₉₁N₀.₃₉ and GaN(0001), with two interfaces", "formula": "Ga120B63H18N147O63", "method": "Quenched from the melt with the learned potential PET-MAD, and partly relaxed in r²SCAN with the channel's inner planes held. The barriers use this stack's line-up, HSE06 edges for the channel, and dielectric-dependent PBE0 edges for the vibrating glass. The channel is two mirrored halves, whose backs are capped with hydrogen and face each other across a gap.", "check_against_measurements": {"summary": "Barriers for holes were compared with 18 photoemission values from three groups, mostly of simple oxides on GaN. A change of insulator within one group's values was 0.63 eV off, against 1.03 eV for predicting no change, but among the metal oxides alone it was hardly better than predicting no change. Barriers for electrons failed the same check (1.6 eV off, no better than no change), and oxynitrides, the interface's own dipole and the other properties are unchecked.", "properties": {"barrier for holes": {"bar": "missed, with an error in a change of 0.63 eV, where 0.5 was allowed and predicting no change gives 1.03", "least_change_taken_as_resolved": "0.65 eV"}}, "failed": {"barrier for electrons": "an error in a change of 1.63 eV, against a bar of 0.50 and 1.60 for predicting no change"}}, "known_limit": "Against 12 measured cases on GaN and SiC, ten of this method's conduction edges were within about 0.8 eV, as often high as low. MgO's was about 3 eV too low, and that of an oxide of Al and Ti 1.5 eV too high. So a change in the barrier for electrons between insulators was no better than predicting none.", "caveats": ["By our own rule, a cell is partly crystallised if its cations' strongest Bragg peak is over half a perfect crystal's. Glassy ones have 0.15 to 0.4 of it, and some lie between.", "The hybrid's gaps of these glasses can miss those of real films by about 2 eV either way. Silica's is 9.9 eV against a measured 8.9 (Afanas'ev and Stesmans, 2000), and MgO's barriers on GaN are 2.3 eV for holes and 0.1 for electrons, against a measured 1.2 and 2.8 (Supardan and colleagues, 2019)."], "quench_ps": 13.8, "partly_crystallised": false, "strongest_bragg_peak_of_the_cations": 0.126, "barriers_ev": {"electrons": 4.22, "holes": 0.737}, "r2scan_gap_at_one_k_point_ev": 0.712, "largest_force_left_ev_angstrom": 0.075, "structure_from_learned_potential": {"lattice_angstrom": [[9.567, 5.524, 0.0], [-9.567, 5.524, 0.0], [0.0, 0.0, 47.849]], "sites_fractional": [["Ga", 0.0039, 0.499, 0.5836], ["Ga", 0.1697, 0.8379, 0.586], ["Ga", 0.0001, 0.9964, 0.5851], ["Ga", 0.1746, 0.3349, 0.5831], ["Ga", 0.3449, 0.6711, 0.5905], ["Ga", 0.3345, 0.1724, 0.5857], ["Ga", 0.5171, 0.5034, 0.5866], ["Ga", 0.668, 0.829, 0.583], ["Ga", 0.5053, 0.0082, 0.5877], ["Ga", 0.6638, 0.3285, 0.5861], ["Ga", 0.8407, 0.6701, 0.5854], ["Ga", 0.8271, 0.15, 0.5868], ["N", 0.1741, 0.666, 0.5749], ["N", 0.3358, 0.0041, 0.5736], ["N", 0.1647, 0.1648, 0.572], ["N", 0.3442, 0.5053, 0.5748], ["N", 0.5024, 0.8377, 0.5744], ["N", 0.5003, 0.3333, 0.5715], ["N", 0.6751, 0.6686, 0.5706], ["N", 0.8347, 0.9947, 0.5704], ["N", 0.6729, 0.1676, 0.5727], ["N", 0.8357, 0.4968, 0.5735], ["N", 0.0053, 0.8355, 0.5713], ["N", 0.9989, 0.3274, 0.575], ["Ga", 0.169, 0.6676, 0.5326], ["Ga", 0.3339, 0.001, 0.5325], ["Ga", 0.1662, 0.1652, 0.5314], ["Ga", 0.3366, 0.5025, 0.5327], ["Ga", 0.4999, 0.8344, 0.5327], ["Ga", 0.4998, 0.3335, 0.5316], ["Ga", 0.6678, 0.6667, 0.531], ["Ga", 0.8338, 0.9995, 0.5309], ["Ga", 0.6673, 0.1666, 0.5322], ["Ga", 0.8324, 0.4993, 0.532], ["Ga", 0.0004, 0.8338, 0.5314], ["Ga", 0.9986, 0.3312, 0.532], ["N", 0.0, 0.5, 0.5187], ["N", 0.1667, 0.8333, 0.5187], ["N", 0.0, 0.0, 0.5187], ["N", 0.1667, 0.3333, 0.5187], ["N", 0.3333, 0.6667, 0.5187], ["N", 0.3333, 0.1667, 0.5187], ["N", 0.5, 0.5, 0.5187], ["N", 0.6667, 0.8333, 0.5187], ["N", 0.5, 0.0, 0.5187], ["N", 0.6667, 0.3333, 0.5187], ["N", 0.8333, 0.6667, 0.5187], ["N", 0.8333, 0.1667, 0.5187], ["Ga", 0.0, 0.5, 0.4778], ["Ga", 0.1667, 0.8333, 0.4778], ["Ga", 0.0, 0.0, 0.4778], ["Ga", 0.1667, 0.3333, 0.4778], ["Ga", 0.3333, 0.6667, 0.4778], ["Ga", 0.3333, 0.1667, 0.4778], ["Ga", 0.5, 0.5, 0.4778], ["Ga", 0.6667, 0.8333, 0.4778], ["Ga", 0.5, 0.0, 0.4778], ["Ga", 0.6667, 0.3333, 0.4778], ["Ga", 0.8333, 0.6667, 0.4778], ["Ga", 0.8333, 0.1667, 0.4778], ["N", 0.1667, 0.6667, 0.4644], ["N", 0.3333, 1.0, 0.4644], ["N", 0.1667, 0.1667, 0.4644], ["N", 0.3333, 0.5, 0.4644], ["N", 0.5, 0.8333, 0.4644], ["N", 0.5, 0.3333, 0.4644], ["N", 0.6667, 0.6667, 0.4644], ["N", 0.8333, 1.0, 0.4644], ["N", 0.6667, 0.1667, 0.4644], ["N", 0.8333, 0.5, 0.4644], ["N", 0.0, 0.8333, 0.4644], ["N", 1.0, 0.3333, 0.4644], ["Ga", 0.1667, 0.6667, 0.4235], ["Ga", 0.3333, 1.0, 0.4235], ["Ga", 0.1667, 0.1667, 0.4235], ["Ga", 0.3333, 0.5, 0.4235], ["Ga", 0.5, 0.8333, 0.4235], ["Ga", 0.5, 0.3333, 0.4235], ["Ga", 0.6667, 0.6667, 0.4235], ["Ga", 0.8333, 1.0, 0.4235], ["Ga", 0.6667, 0.1667, 0.4235], ["Ga", 0.8333, 0.5, 0.4235], ["Ga", 0.0, 0.8333, 0.4235], ["Ga", 1.0, 0.3333, 0.4235], ["N", 0.0, 0.5, 0.4102], ["N", 0.1667, 0.8333, 0.4102], ["N", 0.0, 0.0, 0.4102], ["N", 0.1667, 0.3333, 0.4102], ["N", 0.3333, 0.6667, 0.4102], ["N", 0.3333, 0.1667, 0.4102], ["N", 0.5, 0.5, 0.4102], ["N", 0.6667, 0.8333, 0.4102], ["N", 0.5, 0.0, 0.4102], ["N", 0.6667, 0.3333, 0.4102], ["N", 0.8333, 0.6667, 0.4102], ["N", 0.8333, 0.1667, 0.4102], ["Ga", 0.0, 0.5, 0.3693], ["Ga", 0.1667, 0.8333, 0.3693], ["Ga", 0.0, 0.0, 0.3693], ["Ga", 0.1667, 0.3333, 0.3693], ["Ga", 0.3333, 0.6667, 0.3693], ["Ga", 0.3333, 0.1667, 0.3693], ["Ga", 0.5, 0.5, 0.3693], ["Ga", 0.6667, 0.8333, 0.3693], ["Ga", 0.5, 0.0, 0.3693], ["Ga", 0.6667, 0.3333, 0.3693], ["Ga", 0.8333, 0.6667, 0.3693], ["Ga", 0.8333, 0.1667, 0.3693], ["N", 0.1667, 0.6667, 0.3559], ["N", 0.3333, 1.0, 0.3559], ["N", 0.1667, 0.1667, 0.3559], ["N", 0.3333, 0.5, 0.3559], ["N", 0.5, 0.8333, 0.3559], ["N", 0.5, 0.3333, 0.3559], ["N", 0.6667, 0.6667, 0.3559], ["N", 0.8333, 1.0, 0.3559], ["N", 0.6667, 0.1667, 0.3559], ["N", 0.8333, 0.5, 0.3559], ["N", 0.0, 0.8333, 0.3559], ["N", 1.0, 0.3333, 0.3559], ["H", 0.3333, 1.0, 0.3346], ["H", 0.1667, 0.1667, 0.3346], ["H", 0.3333, 0.5, 0.3346], ["H", 0.5, 0.8333, 0.3346], ["H", 0.6667, 0.6667, 0.3346], ["H", 0.6667, 0.1667, 0.3346], ["H", 0.8333, 0.5, 0.3346], ["H", 0.0, 0.8333, 0.3346], ["H", 1.0, 0.3333, 0.3346], ["Ga", 0.0006, 0.4999, 0.0002], ["Ga", 0.1704, 0.8308, 0.0005], ["Ga", 0.0096, 0.9974, 0.9991], ["Ga", 0.1691, 0.3333, 0.0068], ["Ga", 0.3374, 0.6666, 0.0004], ["Ga", 0.3342, 0.1698, 0.999], ["Ga", 0.5181, 0.5007, 0.9979], ["Ga", 0.6681, 0.8355, 0.0015], ["Ga", 0.4998, 0.0032, 0.0073], ["Ga", 0.6632, 0.3322, 0.0009], ["Ga", 0.834, 0.678, 0.9993], ["Ga", 0.8311, 0.1577, 0.9994], ["N", 0.1702, 0.6629, 0.0137], ["N", 0.3332, 0.0033, 0.0138], ["N", 0.1671, 0.1664, 0.0144], ["N", 0.3412, 0.4989, 0.012], ["N", 0.5006, 0.8357, 0.0145], ["N", 0.4964, 0.3308, 0.0146], ["N", 0.6651, 0.671, 0.0146], ["N", 0.8397, 0.997, 0.0128], ["N", 0.6712, 0.1674, 0.014], ["N", 0.8331, 0.5034, 0.0117], ["N", 0.0069, 0.8316, 0.0144], ["N", 0.9969, 0.3283, 0.0126], ["Ga", 0.1671, 0.6664, 0.0544], ["Ga", 0.3315, 0.0007, 0.055], ["Ga", 0.1665, 0.1647, 0.0551], ["Ga", 0.3368, 0.5012, 0.0543], ["Ga", 0.5002, 0.8324, 0.0555], ["Ga", 0.4988, 0.3332, 0.0545], ["Ga", 0.6664, 0.6665, 0.0546], ["Ga", 0.8348, 0.9994, 0.054], ["Ga", 0.6688, 0.1686, 0.0552], ["Ga", 0.8332, 0.5014, 0.0535], ["Ga", 0.0004, 0.8326, 0.0544], ["Ga", 0.9982, 0.3327, 0.0547], ["N", 0.0, 0.5, 0.0677], ["N", 0.1667, 0.8333, 0.0677], ["N", 0.0, 0.0, 0.0677], ["N", 0.1667, 0.3333, 0.0677], ["N", 0.3333, 0.6667, 0.0677], ["N", 0.3333, 0.1667, 0.0677], ["N", 0.5, 0.5, 0.0677], ["N", 0.6667, 0.8333, 0.0677], ["N", 0.5, 0.0, 0.0677], ["N", 0.6667, 0.3333, 0.0677], ["N", 0.8333, 0.6667, 0.0677], ["N", 0.8333, 0.1667, 0.0677], ["Ga", 0.0, 0.5, 0.1086], ["Ga", 0.1667, 0.8333, 0.1086], ["Ga", 0.0, 0.0, 0.1086], ["Ga", 0.1667, 0.3333, 0.1086], ["Ga", 0.3333, 0.6667, 0.1086], ["Ga", 0.3333, 0.1667, 0.1086], ["Ga", 0.5, 0.5, 0.1086], ["Ga", 0.6667, 0.8333, 0.1086], ["Ga", 0.5, 0.0, 0.1086], ["Ga", 0.6667, 0.3333, 0.1086], ["Ga", 0.8333, 0.6667, 0.1086], ["Ga", 0.8333, 0.1667, 0.1086], ["N", 0.1667, 0.6667, 0.1219], ["N", 0.3333, 1.0, 0.1219], ["N", 0.1667, 0.1667, 0.1219], ["N", 0.3333, 0.5, 0.1219], ["N", 0.5, 0.8333, 0.1219], ["N", 0.5, 0.3333, 0.1219], ["N", 0.6667, 0.6667, 0.1219], ["N", 0.8333, 1.0, 0.1219], ["N", 0.6667, 0.1667, 0.1219], ["N", 0.8333, 0.5, 0.1219], ["N", 0.0, 0.8333, 0.1219], ["N", 1.0, 0.3333, 0.1219], ["Ga", 0.1667, 0.6667, 0.1628], ["Ga", 0.3333, 1.0, 0.1628], ["Ga", 0.1667, 0.1667, 0.1628], ["Ga", 0.3333, 0.5, 0.1628], ["Ga", 0.5, 0.8333, 0.1628], ["Ga", 0.5, 0.3333, 0.1628], ["Ga", 0.6667, 0.6667, 0.1628], ["Ga", 0.8333, 1.0, 0.1628], ["Ga", 0.6667, 0.1667, 0.1628], ["Ga", 0.8333, 0.5, 0.1628], ["Ga", 0.0, 0.8333, 0.1628], ["Ga", 1.0, 0.3333, 0.1628], ["N", 0.0, 0.5, 0.1762], ["N", 0.1667, 0.8333, 0.1762], ["N", 0.0, 0.0, 0.1762], ["N", 0.1667, 0.3333, 0.1762], ["N", 0.3333, 0.6667, 0.1762], ["N", 0.3333, 0.1667, 0.1762], ["N", 0.5, 0.5, 0.1762], ["N", 0.6667, 0.8333, 0.1762], ["N", 0.5, 0.0, 0.1762], ["N", 0.6667, 0.3333, 0.1762], ["N", 0.8333, 0.6667, 0.1762], ["N", 0.8333, 0.1667, 0.1762], ["Ga", 0.0, 0.5, 0.2171], ["Ga", 0.1667, 0.8333, 0.2171], ["Ga", 0.0, 0.0, 0.2171], ["Ga", 0.1667, 0.3333, 0.2171], ["Ga", 0.3333, 0.6667, 0.2171], ["Ga", 0.3333, 0.1667, 0.2171], ["Ga", 0.5, 0.5, 0.2171], ["Ga", 0.6667, 0.8333, 0.2171], ["Ga", 0.5, 0.0, 0.2171], ["Ga", 0.6667, 0.3333, 0.2171], ["Ga", 0.8333, 0.6667, 0.2171], ["Ga", 0.8333, 0.1667, 0.2171], ["N", 0.1667, 0.6667, 0.2305], ["N", 0.3333, 1.0, 0.2305], ["N", 0.1667, 0.1667, 0.2305], ["N", 0.3333, 0.5, 0.2305], ["N", 0.5, 0.8333, 0.2305], ["N", 0.5, 0.3333, 0.2305], ["N", 0.6667, 0.6667, 0.2305], ["N", 0.8333, 1.0, 0.2305], ["N", 0.6667, 0.1667, 0.2305], ["N", 0.8333, 0.5, 0.2305], ["N", 0.0, 0.8333, 0.2305], ["N", 1.0, 0.3333, 0.2305], ["H", 0.3333, 1.0, 0.2518], ["H", 0.1667, 0.1667, 0.2518], ["H", 0.3333, 0.5, 0.2518], ["H", 0.5, 0.8333, 0.2518], ["H", 0.6667, 0.6667, 0.2518], ["H", 0.6667, 0.1667, 0.2518], ["H", 0.8333, 0.5, 0.2518], ["H", 0.0, 0.8333, 0.2518], ["H", 1.0, 0.3333, 0.2518], ["O", 0.4929, 0.2735, 0.7061], ["B", 0.412, 0.2602, 0.8564], ["B", 0.4852, 0.9996, 0.7629], ["N", 0.1962, 0.0468, 0.9174], ["B", 0.2461, 0.2615, 0.638], ["B", 0.2902, 0.3622, 0.831], ["B", 0.2671, 0.5922, 0.8126], ["O", 0.0696, 0.9447, 0.8728], ["O", 0.0186, 0.6465, 0.6563], ["N", 0.8493, 0.0166, 0.7193], ["B", 0.6449, 0.233, 0.7367], ["O", 0.659, 0.4512, 0.6646], ["O", 0.96, 0.8201, 0.8296], ["O", 0.2425, 0.2637, 0.6663], ["B", 0.6546, 0.5507, 0.6801], ["B", 0.8872, 0.2292, 0.8712], ["N", 0.056, 0.9939, 0.7618], ["O", 0.2984, 0.8784, 0.6937], ["N", 0.6428, 0.2605, 0.7975], ["O", 0.0201, 0.4881, 0.9629], ["B", 0.992, 0.3336, 0.6834], ["O", 0.9356, 0.3409, 0.8892], ["B", 0.4139, 0.7268, 0.6547], ["N", 0.6602, 0.7631, 0.7131], ["B", 0.2074, 0.7782, 0.9399], ["B", 0.6019, 0.747, 0.8283], ["B", 0.7124, 0.098, 0.9028], ["B", 0.7749, 0.5874, 0.8607], ["O", 0.507, 0.0508, 0.6243], ["N", 0.6681, 0.674, 0.6665], ["N", 0.8648, 0.7156, 0.8744], ["N", 0.3886, 0.7193, 0.8821], ["N", 0.6191, 0.3116, 0.624], ["O", 0.5984, 0.2767, 0.9655], ["B", 0.6465, 0.1314, 0.7991], ["O", 0.3415, 0.1832, 0.8785], ["B", 0.6269, 0.434, 0.6364], ["O", 0.0193, 0.2788, 0.6599], ["O", 0.5296, 0.0103, 0.7894], ["O", 0.7811, 0.0549, 0.6217], ["O", 0.529, 0.6262, 0.8394], ["O", 0.619, 0.8581, 0.9618], ["B", 0.7195, 0.6265, 0.9483], ["O", 0.4787, 0.5568, 0.8863], ["B", 0.9962, 0.5401, 0.9395], ["O", 0.3591, 0.5082, 0.7593], ["B", 0.3304, 0.1149, 0.903], ["N", 0.6233, 0.3458, 0.7477], ["B", 0.6349, 0.6346, 0.7261], ["O", 0.9957, 0.4585, 0.6811], ["O", 0.5296, 0.3751, 0.7958], ["B", 0.7367, 0.7204, 0.7699], ["O", 0.8794, 0.4565, 0.9236], ["O", 0.7991, 0.8539, 0.7574], ["B", 0.1834, 0.0684, 0.9477], ["O", 0.1296, 0.896, 0.7204], ["O", 0.0798, 0.674, 0.9304], ["B", 0.2373, 0.9536, 0.7003], ["B", 0.5898, 0.3773, 0.9504], ["B", 0.58, 0.3859, 0.7216], ["O", 0.2535, 0.802, 0.8709], ["O", 0.5594, 0.0975, 0.7431], ["N", 0.8277, 0.7463, 0.9629], ["N", 0.7006, 0.2207, 0.9082], ["O", 0.1793, 0.3361, 0.6242], ["O", 0.0633, 0.4754, 0.6323], ["B", 0.4345, 0.1789, 0.6846], ["B", 0.3152, 0.7328, 0.8575], ["N", 0.6104, 0.6185, 0.757], ["O", 0.119, 0.4012, 0.7554], ["B", 0.8944, 0.2278, 0.8182], ["O", 0.0847, 0.1178, 0.7017], ["O", 0.4457, 0.1105, 0.9125], ["B", 0.4967, 0.7402, 0.9486], ["N", 0.6038, 0.5393, 0.6224], ["B", 0.8247, 0.9611, 0.6251], ["B", 0.071, 0.9526, 0.902], ["B", 0.2377, 0.5042, 0.7665], ["N", 0.3978, 0.3812, 0.8489], ["B", 0.766, 0.8856, 0.7269], ["B", 0.3896, 0.7788, 0.7435], ["B", 0.9277, 0.9655, 0.7718], ["B", 0.0854, 0.364, 0.6386], ["O", 0.7081, 0.8084, 0.623], ["N", 0.7349, 0.618, 0.9183], ["B", 0.7695, 0.9929, 0.806], ["N", 0.2814, 0.0881, 0.6887], ["N", 0.6273, 0.5238, 0.71], ["B", 0.5759, 0.2273, 0.9136], ["B", 0.6616, 0.6732, 0.6362], ["B", 0.9409, 0.8623, 0.9478], ["B", 0.6237, 0.754, 0.683], ["B", 0.0926, 0.9519, 0.7399], ["B", 0.4711, 0.5207, 0.8592], ["O", 0.8125, 0.7051, 0.7902], ["B", 0.0198, 0.7228, 0.6328], ["O", 0.3254, 0.7057, 0.7196], ["O", 0.3179, 0.8227, 0.9215], ["N", 0.0048, 0.3014, 0.7988], ["O", 0.4908, 0.2283, 0.8392], ["O", 0.2951, 0.6909, 0.6704], ["B", 0.8479, 0.7308, 0.9038], ["N", 0.9669, 0.2616, 0.7084], ["N", 0.6727, 0.8595, 0.8151], ["B", 0.663, 0.4848, 0.9045], ["N", 0.2481, 0.4606, 0.8213], ["O", 0.3089, 0.2115, 0.6225], ["O", 0.7868, 0.1061, 0.9623], ["O", 0.1455, 0.8232, 0.6236], ["N", 0.5857, 0.3609, 0.9204], ["B", 0.5509, 0.2885, 0.8143], ["O", 0.6806, 0.4738, 0.8757], ["O", 0.7766, 0.5808, 0.832], ["N", 0.947, 0.8564, 0.9175], ["B", 0.6037, 0.3364, 0.777], ["O", 0.2341, 0.8404, 0.9649], ["B", 0.997, 0.319, 0.7695], ["B", 0.5468, 0.1741, 0.637], ["N", 0.6097, 0.5064, 0.9633], ["B", 0.8524, 0.7036, 0.8173], ["O", 0.1792, 0.2383, 0.8203], ["N", 0.0489, 0.9846, 0.9614], ["B", 0.9703, 0.8312, 0.8586], ["O", 0.8737, 0.2565, 0.7557], ["O", 0.2988, 0.1672, 0.9616], ["O", 0.8948, 0.0184, 0.7939], ["O", 0.5116, 0.1662, 0.6651], ["B", 0.3042, 0.7586, 0.6951], ["O", 0.537, 0.7952, 0.6714], ["B", 0.1986, 0.156, 0.6858], ["B", 0.1337, 0.3297, 0.8115], ["O", 0.3035, 0.703, 0.8302], ["B", 0.9673, 0.1286, 0.7091], ["O", 0.6643, 0.9877, 0.9208], ["O", 0.5168, 0.709, 0.9226], ["O", 0.7894, 0.0986, 0.8802], ["O", 0.9566, 0.9857, 0.6233], ["B", 0.4611, 0.6629, 0.8968], ["B", 0.0263, 0.5313, 0.6568], ["B", 0.3191, 0.7885, 0.8948], ["N", 0.7565, 0.1169, 0.8107], ["O", 0.3822, 0.6641, 0.9635], ["O", 0.4851, 0.7536, 0.7571], ["O", 0.3692, 0.8825, 0.7531], ["B", 0.6962, 0.9924, 0.9483], ["O", 0.7482, 0.2625, 0.7174], ["O", 0.405, 0.6907, 0.6276], ["B", 0.8399, 0.3433, 0.9075], ["B", 0.4844, 0.6294, 0.7586], ["B", 0.8627, 0.2589, 0.7268], ["O", 0.9412, 0.2556, 0.8453], ["O", 0.8913, 0.677, 0.622], ["O", 0.2376, 0.6017, 0.7851]]}, "structure_after_r2scan": {"lattice_angstrom": [[9.567, 5.524, 0.0], [-9.567, 5.524, 0.0], [0.0, 0.0, 47.849]], "sites_fractional": [["Ga", 0.0022, 0.4992, 0.5851], ["Ga", 0.168, 0.8386, 0.586], ["Ga", 0.9979, 0.9958, 0.5854], ["Ga", 0.1718, 0.3345, 0.5837], ["Ga", 0.3425, 0.6711, 0.5901], ["Ga", 0.3324, 0.1736, 0.5864], ["Ga", 0.5143, 0.5024, 0.5868], ["Ga", 0.6657, 0.8286, 0.5836], ["Ga", 0.5033, 0.0077, 0.588], ["Ga", 0.6612, 0.3278, 0.5871], ["Ga", 0.8374, 0.6694, 0.5856], ["Ga", 0.825, 0.1496, 0.5869], ["N", 0.1719, 0.6663, 0.575], ["N", 0.3345, 0.0054, 0.5737], ["N", 0.1622, 0.1647, 0.5721], ["N", 0.3413, 0.5043, 0.5746], ["N", 0.5011, 0.8379, 0.5741], ["N", 0.4985, 0.3328, 0.5715], ["N", 0.6726, 0.6686, 0.5707], ["N", 0.8326, 0.9941, 0.5704], ["N", 0.6713, 0.1677, 0.5728], ["N", 0.8339, 0.4964, 0.5738], ["N", 0.0029, 0.8352, 0.5712], ["N", 0.9973, 0.3281, 0.575], ["Ga", 0.1684, 0.6673, 0.5329], ["Ga", 0.3338, 0.0014, 0.5328], ["Ga", 0.166, 0.1653, 0.5317], ["Ga", 0.3362, 0.5022, 0.533], ["Ga", 0.4999, 0.8346, 0.5328], ["Ga", 0.4996, 0.3334, 0.5318], ["Ga", 0.6676, 0.6668, 0.5311], ["Ga", 0.8336, 0.9993, 0.531], ["Ga", 0.6671, 0.1669, 0.5325], ["Ga", 0.8324, 0.4991, 0.5325], ["Ga", 0.0001, 0.8338, 0.5316], ["Ga", 0.9984, 0.3315, 0.5325], ["N", 0.0, 0.5, 0.5187], ["N", 0.1667, 0.8333, 0.5187], ["N", 0.0, 0.0, 0.5187], ["N", 0.1667, 0.3333, 0.5187], ["N", 0.3333, 0.6667, 0.5187], ["N", 0.3333, 0.1667, 0.5187], ["N", 0.5, 0.5, 0.5187], ["N", 0.6667, 0.8333, 0.5187], ["N", 0.5, 0.0, 0.5187], ["N", 0.6667, 0.3333, 0.5187], ["N", 0.8333, 0.6667, 0.5187], ["N", 0.8333, 0.1667, 0.5187], ["Ga", 0.0, 0.5, 0.4778], ["Ga", 0.1667, 0.8333, 0.4778], ["Ga", 0.0, 0.0, 0.4778], ["Ga", 0.1667, 0.3333, 0.4778], ["Ga", 0.3333, 0.6667, 0.4778], ["Ga", 0.3333, 0.1667, 0.4778], ["Ga", 0.5, 0.5, 0.4778], ["Ga", 0.6667, 0.8333, 0.4778], ["Ga", 0.5, 0.0, 0.4778], ["Ga", 0.6667, 0.3333, 0.4778], ["Ga", 0.8333, 0.6667, 0.4778], ["Ga", 0.8333, 0.1667, 0.4778], ["N", 0.1667, 0.6667, 0.4644], ["N", 0.3333, 1.0, 0.4644], ["N", 0.1667, 0.1667, 0.4644], ["N", 0.3333, 0.5, 0.4644], ["N", 0.5, 0.8333, 0.4644], ["N", 0.5, 0.3333, 0.4644], ["N", 0.6667, 0.6667, 0.4644], ["N", 0.8333, 1.0, 0.4644], ["N", 0.6667, 0.1667, 0.4644], ["N", 0.8333, 0.5, 0.4644], ["N", 0.0, 0.8333, 0.4644], ["N", 1.0, 0.3333, 0.4644], ["Ga", 0.1667, 0.6667, 0.4235], ["Ga", 0.3333, 1.0, 0.4235], ["Ga", 0.1667, 0.1667, 0.4235], ["Ga", 0.3333, 0.5, 0.4235], ["Ga", 0.5, 0.8333, 0.4235], ["Ga", 0.5, 0.3333, 0.4235], ["Ga", 0.6667, 0.6667, 0.4235], ["Ga", 0.8333, 1.0, 0.4235], ["Ga", 0.6667, 0.1667, 0.4235], ["Ga", 0.8333, 0.5, 0.4235], ["Ga", 0.0, 0.8333, 0.4235], ["Ga", 1.0, 0.3333, 0.4235], ["N", 0.0, 0.5, 0.4102], ["N", 0.1667, 0.8333, 0.4102], ["N", 0.0, 0.0, 0.4102], ["N", 0.1667, 0.3333, 0.4102], ["N", 0.3333, 0.6667, 0.4102], ["N", 0.3333, 0.1667, 0.4102], ["N", 0.5, 0.5, 0.4102], ["N", 0.6667, 0.8333, 0.4102], ["N", 0.5, 0.0, 0.4102], ["N", 0.6667, 0.3333, 0.4102], ["N", 0.8333, 0.6667, 0.4102], ["N", 0.8333, 0.1667, 0.4102], ["Ga", 0.0, 0.5, 0.3693], ["Ga", 0.1667, 0.8333, 0.3693], ["Ga", 0.0, 0.0, 0.3693], ["Ga", 0.1667, 0.3333, 0.3693], ["Ga", 0.3333, 0.6667, 0.3693], ["Ga", 0.3333, 0.1667, 0.3693], ["Ga", 0.5, 0.5, 0.3693], ["Ga", 0.6667, 0.8333, 0.3693], ["Ga", 0.5, 0.0, 0.3693], ["Ga", 0.6667, 0.3333, 0.3693], ["Ga", 0.8333, 0.6667, 0.3693], ["Ga", 0.8333, 0.1667, 0.3693], ["N", 0.1667, 0.6667, 0.3559], ["N", 0.3333, 1.0, 0.3559], ["N", 0.1667, 0.1667, 0.3559], ["N", 0.3333, 0.5, 0.3559], ["N", 0.5, 0.8333, 0.3559], ["N", 0.5, 0.3333, 0.3559], ["N", 0.6667, 0.6667, 0.3559], ["N", 0.8333, 1.0, 0.3559], ["N", 0.6667, 0.1667, 0.3559], ["N", 0.8333, 0.5, 0.3559], ["N", 0.0, 0.8333, 0.3559], ["N", 1.0, 0.3333, 0.3559], ["H", 0.3333, 1.0, 0.3346], ["H", 0.1667, 0.1667, 0.3346], ["H", 0.3333, 0.5, 0.3346], ["H", 0.5, 0.8333, 0.3346], ["H", 0.6667, 0.6667, 0.3346], ["H", 0.6667, 0.1667, 0.3346], ["H", 0.8333, 0.5, 0.3346], ["H", 0.0, 0.8333, 0.3346], ["H", 1.0, 0.3333, 0.3346], ["Ga", 0.9993, 0.5007, 0.0001], ["Ga", 0.1661, 0.8301, 0.0005], ["Ga", 0.0055, 0.9982, 0.9994], ["Ga", 0.1668, 0.3328, 0.0061], ["Ga", 0.3353, 0.6675, 0.9992], ["Ga", 0.3315, 0.1695, 0.9981], ["Ga", 0.5128, 0.5008, 0.9986], ["Ga", 0.6676, 0.8344, 0.9993], ["Ga", 0.4979, 0.0027, 0.0061], ["Ga", 0.6581, 0.3324, 0.9999], ["Ga", 0.8297, 0.6787, 0.9989], ["Ga", 0.8276, 0.1579, 0.9988], ["N", 0.1693, 0.6639, 0.0138], ["N", 0.3314, 0.003, 0.0135], ["N", 0.165, 0.1665, 0.0146], ["N", 0.3377, 0.4998, 0.012], ["N", 0.5005, 0.836, 0.0138], ["N", 0.4926, 0.3303, 0.0148], ["N", 0.662, 0.6712, 0.0149], ["N", 0.8351, 0.9971, 0.0127], ["N", 0.6684, 0.1688, 0.0135], ["N", 0.8301, 0.5033, 0.0112], ["N", 0.003, 0.8313, 0.0145], ["N", 0.9945, 0.3282, 0.0124], ["Ga", 0.1674, 0.6667, 0.0542], ["Ga", 0.3316, 0.0009, 0.0546], ["Ga", 0.1665, 0.165, 0.0549], ["Ga", 0.3364, 0.5014, 0.054], ["Ga", 0.5005, 0.8325, 0.0547], ["Ga", 0.4982, 0.3329, 0.0544], ["Ga", 0.6661, 0.6672, 0.0546], ["Ga", 0.8336, 0.9988, 0.0536], ["Ga", 0.6682, 0.1686, 0.0546], ["Ga", 0.8325, 0.5014, 0.053], ["Ga", 0.9999, 0.8325, 0.0543], ["Ga", 0.9979, 0.3325, 0.0544], ["N", 0.0, 0.5, 0.0677], ["N", 0.1667, 0.8333, 0.0677], ["N", 0.0, 0.0, 0.0677], ["N", 0.1667, 0.3333, 0.0677], ["N", 0.3333, 0.6667, 0.0677], ["N", 0.3333, 0.1667, 0.0677], ["N", 0.5, 0.5, 0.0677], ["N", 0.6667, 0.8333, 0.0677], ["N", 0.5, 0.0, 0.0677], ["N", 0.6667, 0.3333, 0.0677], ["N", 0.8333, 0.6667, 0.0677], ["N", 0.8333, 0.1667, 0.0677], ["Ga", 0.0, 0.5, 0.1086], ["Ga", 0.1667, 0.8333, 0.1086], ["Ga", 0.0, 0.0, 0.1086], ["Ga", 0.1667, 0.3333, 0.1086], ["Ga", 0.3333, 0.6667, 0.1086], ["Ga", 0.3333, 0.1667, 0.1086], ["Ga", 0.5, 0.5, 0.1086], ["Ga", 0.6667, 0.8333, 0.1086], ["Ga", 0.5, 0.0, 0.1086], ["Ga", 0.6667, 0.3333, 0.1086], ["Ga", 0.8333, 0.6667, 0.1086], ["Ga", 0.8333, 0.1667, 0.1086], ["N", 0.1667, 0.6667, 0.1219], ["N", 0.3333, 1.0, 0.1219], ["N", 0.1667, 0.1667, 0.1219], ["N", 0.3333, 0.5, 0.1219], ["N", 0.5, 0.8333, 0.1219], ["N", 0.5, 0.3333, 0.1219], ["N", 0.6667, 0.6667, 0.1219], ["N", 0.8333, 1.0, 0.1219], ["N", 0.6667, 0.1667, 0.1219], ["N", 0.8333, 0.5, 0.1219], ["N", 0.0, 0.8333, 0.1219], ["N", 1.0, 0.3333, 0.1219], ["Ga", 0.1667, 0.6667, 0.1628], ["Ga", 0.3333, 1.0, 0.1628], ["Ga", 0.1667, 0.1667, 0.1628], ["Ga", 0.3333, 0.5, 0.1628], ["Ga", 0.5, 0.8333, 0.1628], ["Ga", 0.5, 0.3333, 0.1628], ["Ga", 0.6667, 0.6667, 0.1628], ["Ga", 0.8333, 1.0, 0.1628], ["Ga", 0.6667, 0.1667, 0.1628], ["Ga", 0.8333, 0.5, 0.1628], ["Ga", 0.0, 0.8333, 0.1628], ["Ga", 1.0, 0.3333, 0.1628], ["N", 0.0, 0.5, 0.1762], ["N", 0.1667, 0.8333, 0.1762], ["N", 0.0, 0.0, 0.1762], ["N", 0.1667, 0.3333, 0.1762], ["N", 0.3333, 0.6667, 0.1762], ["N", 0.3333, 0.1667, 0.1762], ["N", 0.5, 0.5, 0.1762], ["N", 0.6667, 0.8333, 0.1762], ["N", 0.5, 0.0, 0.1762], ["N", 0.6667, 0.3333, 0.1762], ["N", 0.8333, 0.6667, 0.1762], ["N", 0.8333, 0.1667, 0.1762], ["Ga", 0.0, 0.5, 0.2171], ["Ga", 0.1667, 0.8333, 0.2171], ["Ga", 0.0, 0.0, 0.2171], ["Ga", 0.1667, 0.3333, 0.2171], ["Ga", 0.3333, 0.6667, 0.2171], ["Ga", 0.3333, 0.1667, 0.2171], ["Ga", 0.5, 0.5, 0.2171], ["Ga", 0.6667, 0.8333, 0.2171], ["Ga", 0.5, 0.0, 0.2171], ["Ga", 0.6667, 0.3333, 0.2171], ["Ga", 0.8333, 0.6667, 0.2171], ["Ga", 0.8333, 0.1667, 0.2171], ["N", 0.1667, 0.6667, 0.2305], ["N", 0.3333, 1.0, 0.2305], ["N", 0.1667, 0.1667, 0.2305], ["N", 0.3333, 0.5, 0.2305], ["N", 0.5, 0.8333, 0.2305], ["N", 0.5, 0.3333, 0.2305], ["N", 0.6667, 0.6667, 0.2305], ["N", 0.8333, 1.0, 0.2305], ["N", 0.6667, 0.1667, 0.2305], ["N", 0.8333, 0.5, 0.2305], ["N", 0.0, 0.8333, 0.2305], ["N", 1.0, 0.3333, 0.2305], ["H", 0.3333, 1.0, 0.2518], ["H", 0.1667, 0.1667, 0.2518], ["H", 0.3333, 0.5, 0.2518], ["H", 0.5, 0.8333, 0.2518], ["H", 0.6667, 0.6667, 0.2518], ["H", 0.6667, 0.1667, 0.2518], ["H", 0.8333, 0.5, 0.2518], ["H", 0.0, 0.8333, 0.2518], ["H", 1.0, 0.3333, 0.2518], ["O", 0.4811, 0.2701, 0.7055], ["B", 0.3767, 0.2889, 0.8582], ["B", 0.4666, 0.0021, 0.7627], ["N", 0.1761, 0.0514, 0.9174], ["B", 0.2396, 0.2672, 0.6385], ["B", 0.2291, 0.3875, 0.8431], ["B", 0.2418, 0.6124, 0.8145], ["O", 0.0482, 0.9532, 0.8733], ["O", 0.0188, 0.6567, 0.6565], ["N", 0.8304, 0.018, 0.7164], ["B", 0.6342, 0.2403, 0.7389], ["O", 0.6412, 0.4452, 0.6655], ["O", 0.9374, 0.8318, 0.8305], ["O", 0.2349, 0.2694, 0.6665], ["B", 0.6319, 0.5436, 0.6807], ["B", 0.8467, 0.2661, 0.8704], ["N", 0.0394, 0.0074, 0.761], ["O", 0.2704, 0.8739, 0.6923], ["N", 0.5959, 0.2576, 0.7999], ["O", 0.0332, 0.5019, 0.9632], ["B", 0.9862, 0.343, 0.6846], ["O", 0.9093, 0.368, 0.8909], ["B", 0.4089, 0.7321, 0.6537], ["N", 0.646, 0.7638, 0.7123], ["B", 0.1891, 0.78, 0.9393], ["B", 0.57, 0.7566, 0.8199], ["B", 0.7013, 0.1123, 0.9025], ["B", 0.7498, 0.5969, 0.861], ["O", 0.5038, 0.0479, 0.6244], ["N", 0.6494, 0.6675, 0.6666], ["N", 0.8439, 0.7229, 0.8749], ["N", 0.3854, 0.7546, 0.8793], ["N", 0.6114, 0.3078, 0.6247], ["O", 0.5804, 0.2751, 0.9654], ["B", 0.5977, 0.1277, 0.8008], ["O", 0.3077, 0.21, 0.8804], ["B", 0.6168, 0.4299, 0.6372], ["O", 0.0118, 0.2865, 0.6609], ["O", 0.4821, 0.0073, 0.7906], ["O", 0.778, 0.0531, 0.6215], ["O", 0.4877, 0.6283, 0.8278], ["O", 0.6121, 0.8636, 0.9599], ["B", 0.7053, 0.6299, 0.9487], ["O", 0.5142, 0.6279, 0.8769], ["B", 0.9851, 0.5439, 0.9414], ["O", 0.3481, 0.5122, 0.761], ["B", 0.3061, 0.1287, 0.9017], ["N", 0.593, 0.3409, 0.7488], ["B", 0.6175, 0.6362, 0.726], ["O", 0.9994, 0.4722, 0.6819], ["O", 0.4929, 0.3817, 0.7951], ["B", 0.7231, 0.7337, 0.7696], ["O", 0.8535, 0.4532, 0.9311], ["O", 0.7846, 0.8647, 0.7558], ["B", 0.1692, 0.0708, 0.9475], ["O", 0.1107, 0.8999, 0.7208], ["O", 0.0599, 0.6743, 0.9302], ["B", 0.2161, 0.9536, 0.7004], ["B", 0.574, 0.3785, 0.9504], ["B", 0.5556, 0.3819, 0.7223], ["O", 0.2356, 0.823, 0.8705], ["O", 0.5647, 0.1036, 0.7459], ["N", 0.8122, 0.7516, 0.9637], ["N", 0.6788, 0.2266, 0.9102], ["O", 0.1692, 0.3389, 0.6245], ["O", 0.0542, 0.4796, 0.6323], ["B", 0.4181, 0.1754, 0.6846], ["B", 0.3055, 0.7661, 0.8557], ["N", 0.5985, 0.6273, 0.757], ["O", 0.1089, 0.3859, 0.7616], ["B", 0.8381, 0.249, 0.8182], ["O", 0.0701, 0.1244, 0.7012], ["O", 0.4233, 0.1193, 0.908], ["B", 0.4888, 0.7465, 0.9463], ["N", 0.6002, 0.5373, 0.6223], ["B", 0.8212, 0.9594, 0.6255], ["B", 0.05, 0.9592, 0.9023], ["B", 0.2261, 0.5007, 0.7699], ["N", 0.3592, 0.4095, 0.8523], ["B", 0.7494, 0.8899, 0.7259], ["B", 0.3768, 0.7837, 0.741], ["B", 0.9101, 0.9824, 0.7696], ["B", 0.0767, 0.3683, 0.6393], ["O", 0.7053, 0.8067, 0.6231], ["N", 0.7161, 0.6226, 0.9189], ["B", 0.7475, 0.0104, 0.8019], ["N", 0.2647, 0.0893, 0.6888], ["N", 0.5998, 0.5192, 0.7104], ["B", 0.5526, 0.2319, 0.9126], ["B", 0.6528, 0.6698, 0.6366], ["B", 0.9251, 0.8675, 0.948], ["B", 0.6114, 0.754, 0.6826], ["B", 0.0749, 0.9606, 0.7397], ["B", 0.4585, 0.5558, 0.8528], ["O", 0.8025, 0.7236, 0.79], ["B", 0.0185, 0.7306, 0.6329], ["O", 0.3146, 0.7096, 0.7171], ["O", 0.2982, 0.8275, 0.9208], ["N", 0.966, 0.3169, 0.8032], ["O", 0.4508, 0.2527, 0.8407], ["O", 0.288, 0.7002, 0.668], ["B", 0.8278, 0.7366, 0.9042], ["N", 0.9542, 0.269, 0.7094], ["N", 0.6529, 0.871, 0.8085], ["B", 0.6417, 0.4901, 0.9047], ["N", 0.1958, 0.4857, 0.8298], ["O", 0.3045, 0.2214, 0.6223], ["O", 0.7835, 0.1097, 0.9617], ["O", 0.1432, 0.8322, 0.6233], ["N", 0.564, 0.3654, 0.9205], ["B", 0.5091, 0.2979, 0.815], ["O", 0.6593, 0.4803, 0.8761], ["O", 0.7451, 0.5955, 0.8323], ["N", 0.9268, 0.8623, 0.918], ["B", 0.565, 0.3344, 0.7778], ["O", 0.2177, 0.8394, 0.9645], ["B", 0.9794, 0.3203, 0.7736], ["B", 0.5374, 0.1695, 0.6377], ["N", 0.6002, 0.508, 0.964], ["B", 0.8293, 0.7177, 0.8176], ["O", 0.0996, 0.2644, 0.8401], ["N", 0.0362, 0.9872, 0.9616], ["B", 0.9477, 0.8399, 0.8593], ["O", 0.8641, 0.2637, 0.7573], ["O", 0.287, 0.1689, 0.9615], ["O", 0.8745, 0.0452, 0.7897], ["O", 0.4915, 0.1563, 0.6649], ["B", 0.2895, 0.7622, 0.6932], ["O", 0.5303, 0.8007, 0.6703], ["B", 0.1854, 0.1601, 0.6862], ["B", 0.0762, 0.3542, 0.8228], ["O", 0.2925, 0.7379, 0.8282], ["B", 0.9511, 0.1333, 0.7088], ["O", 0.6633, 0.9991, 0.9193], ["O", 0.502, 0.7224, 0.9194], ["O", 0.7775, 0.1278, 0.8789], ["O", 0.9534, 0.9848, 0.6232], ["B", 0.4671, 0.7025, 0.8918], ["B", 0.0251, 0.541, 0.6573], ["B", 0.3046, 0.807, 0.8935], ["N", 0.7183, 0.1219, 0.8092], ["O", 0.3794, 0.6664, 0.9624], ["O", 0.4676, 0.7566, 0.7557], ["O", 0.3585, 0.8908, 0.7493], ["B", 0.6926, 0.9987, 0.9468], ["O", 0.7431, 0.2827, 0.7202], ["O", 0.4034, 0.6913, 0.6268], ["B", 0.8154, 0.3539, 0.9112], ["B", 0.4705, 0.6346, 0.7586], ["B", 0.8549, 0.2715, 0.7286], ["O", 0.8498, 0.3087, 0.8442], ["O", 0.8894, 0.6806, 0.6219], ["O", 0.2273, 0.6058, 0.7862]]}, "definitions": "The barrier for holes is the channel's valence edge less the insulator's, and that for electrons is the insulator's conduction edge less the channel's. By our own rule, the glass's valence edge passes over one filled level for every 20 anions, which in oxides usually puts it 0.2 to 0.7 eV under the highest, and with nitrogen can put it further. Its conduction edge passes over up to as many empty levels that are spread over fewer than ten atoms.", "run_times": ["r²SCAN and HSE06 on the channel's crystal (4 atoms): 11 s on 16 vCPUs (Intel Xeon).", "melt, quench and vibrations of the glass with PET-MAD, 6 runs (136 atoms): 3,403 to 3,578 s each on 4 vCPUs (AMD EPYC).", "r²SCAN relaxation of the glass in the DFT code, 6 runs (136 atoms): 225 to 454 s each on 16 vCPUs (AMD EPYC).", "levels of the glass in the DFT code, once with HSE06 and twice with dielectric-dependent PBE0, 6 runs (136 atoms): 219 to 426 s each on 16 vCPUs (AMD EPYC, Intel Xeon).", "melt and quench of the insulator on the channel with PET-MAD, 10 runs (321 atoms): 818 to 4,338 s each on 16 vCPUs (AMD EPYC, Intel Xeon).", "r²SCAN relaxation of the stack in the DFT code, 10 runs (411 atoms): 404 to 1,639 s each on 16 vCPUs (AMD EPYC, Intel Xeon)."]}